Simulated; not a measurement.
{"formula": "Fe3Pt", "space_group": "Pm-3m", "property": "formation and cohesive energy", "units": {"formation energy": "eV per atom", "cohesive energy": "eV per atom"}, "notes": ["The measured volume is a single paper's, mostly at room temperature, and other papers' can differ from it by 1 or 2%.", "These energies are for 0 K, without zero-point motion, and without spin–orbit coupling unless their method names it.", "The starting structure is a measured one from the Crystallography Open Database, with 4 atoms in the primitive cell.", "Each ground state has the lowest of a few collinear magnetic orders, which needn't be the real crystal's.", "A method without structure_from relaxed the crystal itself. Its time sums all of its runs on this crystal, with any search of magnetic orders. A method with structure_from starts from that ground state, whose runs its time leaves out, and so does one with relaxed_again_from, which then relaxes the crystal by its own method. Runs on elements and free atoms, which many crystals share, are mostly left out too. Machines differ, so like runs' times can differ severalfold. K-points are counted before symmetry."], "calculated": {"learned potentials": [{"method": "MACE-MPA-0 (a learned potential that was trained on PBE), at its own relaxed structure and not DFT's", "program": "UPET 0.3.1; MACE 0.3.16; ASE 3.30", "values": {"formation energy": -0.073}, "vCPU_hours": 0.5, "longest_run": "The learned potentials MACE-MPA-0, PET-MAD, PET-OMat and PET-OMATPES, relaxation in each (16 atoms): 36 s on 4 vCPUs (AMD EPYC)", "time_is_shared_with": ["PET-OMATPES", "PET-OMat"]}, {"method": "PET-OMat (a learned potential that was trained on PBE), at its own relaxed structure and not DFT's", "program": "UPET 0.3.1; MACE 0.3.16; ASE 3.30", "values": {"formation energy": -0.083}, "vCPU_hours": 0.5, "longest_run": "The learned potentials MACE-MPA-0, PET-MAD, PET-OMat and PET-OMATPES, relaxation in each (16 atoms): 36 s on 4 vCPUs (AMD EPYC)", "time_is_shared_with": ["PET-OMATPES", "MACE-MPA-0"]}, {"method": "PET-OMATPES (a learned potential that was trained on r²SCAN), at its own relaxed structure and not DFT's", "program": "UPET 0.3.1; MACE 0.3.16; ASE 3.30", "notes": ["In our tests against r²SCAN, PET-OMATPES's formation energies were typically 0.1 eV too high for each Fe (with a scatter of 0.15)."], "values": {"formation energy": -0.156}, "vCPU_hours": 0.5, "longest_run": "The learned potentials MACE-MPA-0, PET-MAD, PET-OMat and PET-OMATPES, relaxation in each (16 atoms): 36 s on 4 vCPUs (AMD EPYC)", "time_is_shared_with": ["PET-OMat", "MACE-MPA-0"]}], "the local density approximation": [{"method": "LDA", "program": "our DFT code", "notes": ["Its PAW files were made for PBE, and in tests two programs' LDA formation energies typically differed by 0.01 eV per atom, and by 0.02 in oxides."], "values": {"formation energy": 0.059}, "volume_above_measured_percent": -13.1, "magnetic_order": "antiferromagnetic", "vCPU_hours": 1.8, "longest_run": "Our DFT code, LDA relaxation (8 atoms, 432 k-points, spin-polarised, 6 steps): 88 s on 16 vCPUs (Intel Xeon)"}], "GGAs": [{"method": "AM05", "program": "VASP 6.6.1", "values": {"formation energy": -0.008}, "volume_above_measured_percent": -8.4, "magnetic_order": "antiferromagnetic, undecided", "notes_on_the_results": {"notes": ["Its formation energy is from hcp Fe (space group P6_3/mmc, antiferromagnetic in AM05, unlike the real metal; AM05 puts this form 46 meV per atom lower than bcc Fe) and fcc Pt (space group Fm-3m)."]}}, {"method": "BLYP", "program": "our DFT code", "values": {"formation energy": -0.087}, "volume_above_measured_percent": 5.6, "magnetic_order": "ferromagnetic", "vCPU_hours": 0.43, "longest_run": "Our DFT code, BLYP relaxation (4 atoms, 4,000 k-points, spin-polarised, 5 steps): 46 s on 4 vCPUs (Intel Xeon)"}, {"method": "PBE", "program": "VASP 6.6.1", "values": {"formation energy": -0.067}, "volume_above_measured_percent": 0.6, "magnetic_order": "ferromagnetic"}, {"method": "PBE", "program": "our DFT code", "values": {"formation energy": -0.068}, "volume_above_measured_percent": 0.5, "magnetic_order": "ferromagnetic", "vCPU_hours": 0.46, "longest_run": "Our DFT code, PBE relaxation (4 atoms, 4,394 k-points, spin-polarised, 5 steps): 64 s on 4 vCPUs (Intel Xeon)"}, {"method": "PBEsol", "program": "our DFT code", "values": {"formation energy": -0.013}, "volume_above_measured_percent": -7.8, "magnetic_order": "antiferromagnetic, undecided", "vCPU_hours": 0.66, "longest_run": "Our DFT code, PBEsol relaxation (8 atoms, 384 k-points, spin-polarised, 6 steps): 70 s on 4 vCPUs (Intel Xeon)", "notes_on_the_results": {"notes": ["Its formation energy is from hcp Fe (space group P6_3/mmc, antiferromagnetic in PBEsol, unlike the real metal; PBEsol puts this form 37 meV per atom lower than bcc Fe) and fcc Pt (space group Fm-3m)."]}}, {"method": "PBEsol", "program": "VASP 6.6.1", "values": {"formation energy": -0.012}, "volume_above_measured_percent": -7.8, "magnetic_order": "antiferromagnetic", "notes_on_the_results": {"notes": ["Its formation energy is from hcp Fe (space group P6_3/mmc, antiferromagnetic in PBEsol, unlike the real metal; PBEsol puts this form 36 meV per atom lower than bcc Fe) and fcc Pt (space group Fm-3m)."]}}, {"method": "revPBE", "program": "our DFT code", "values": {"formation energy": -0.092}, "volume_above_measured_percent": 2.8, "magnetic_order": "ferromagnetic", "vCPU_hours": 0.4, "longest_run": "Our DFT code, revPBE relaxation (8 atoms, 384 k-points, spin-polarised, 6 steps): 72 s on 4 vCPUs (Intel Xeon)"}, {"method": "RPBE", "program": "our DFT code", "values": {"formation energy": -0.101}, "volume_above_measured_percent": 3.7, "magnetic_order": "ferromagnetic", "vCPU_hours": 0.4, "longest_run": "Our DFT code, RPBE relaxation (4 atoms, 686 k-points, spin-polarised, 7 steps): 41 s on 4 vCPUs (Intel Xeon)"}], "GGAs with dispersion forces": [{"method": "BEEF-vdW", "program": "VASP 6.6.1", "values": {"formation energy": -0.092}, "volume_above_measured_percent": 3.1, "magnetic_order": "ferromagnetic", "notes_on_the_results": {"notes": ["Its formation energy is from ferromagnetic bcc Fe (space group Im-3m) and fcc Pt (space group Fm-3m, ferromagnetic in BEEF-vdW, unlike the real metal)."]}}, {"method": "optB88-vdW", "program": "VASP 6.6.1", "values": {"formation energy": -0.06}, "volume_above_measured_percent": 0.1, "magnetic_order": "ferromagnetic"}, {"method": "PBE+D3", "program": "our DFT code", "values": {"formation energy": -0.042}, "volume_above_measured_percent": -2.6, "magnetic_order": "ferromagnetic", "vCPU_hours": 0.59, "longest_run": "Our DFT code, PBE+D3 relaxation (8 atoms, 384 k-points, spin-polarised, 5 steps): 67 s on 4 vCPUs (Intel Xeon)"}, {"method": "rev-vdW-DF2", "program": "VASP 6.6.1", "values": {"formation energy": -0.051}, "volume_above_measured_percent": -1.6, "magnetic_order": "ferromagnetic"}, {"method": "revPBE+D3", "program": "our DFT code", "values": {"formation energy": -0.04}, "volume_above_measured_percent": -3.3, "magnetic_order": "ferromagnetic", "vCPU_hours": 0.51, "longest_run": "Our DFT code, revPBE+D3 single point (8 atoms, 968 k-points, spin-polarised): 66 s on 4 vCPUs (Intel Xeon)"}, {"method": "rVV10", "program": "VASP 6.6.1", "values": {"formation energy": -0.023}, "volume_above_measured_percent": 2.1, "magnetic_order": "ferromagnetic"}, {"method": "vdW-DF-cx", "program": "VASP 6.6.1", "values": {"formation energy": -0.048}, "volume_above_measured_percent": -3.3, "magnetic_order": "ferromagnetic"}, {"method": "vdW-DF2", "program": "VASP 6.6.1", "values": {"formation energy": -0.058}, "volume_above_measured_percent": 8.6, "magnetic_order": "ferromagnetic"}, {"method": "vdW-DF3-opt2", "program": "VASP 6.6.1", "values": {"formation energy": -0.047}, "volume_above_measured_percent": -2.0, "magnetic_order": "ferromagnetic"}, {"method": "BEEF-vdW, with its ensemble's spread", "program": "VASP 6.6.1", "relaxed_again_from": "r²SCAN", "magnetic_order_of_its_ground_state": "ferromagnetic", "uncertainty_of_the_calculation": {"formation energy": 0.09}, "values": {"formation energy": -0.092}}], "meta-GGAs": [{"method": "LAK", "program": "VASP 6.6.1", "values": {"formation energy": -0.195}, "volume_above_measured_percent": 6.8, "magnetic_order": "ferromagnetic", "notes_on_the_results": {"notes": ["Its formation energy is from ferromagnetic bcc Fe (space group Im-3m) and fcc Pt (space group Fm-3m, ferromagnetic in LAK, unlike the real metal)."]}}, {"method": "MS2", "program": "VASP 6.6.1", "notes": ["In our tests on magnetic metals, MS2's runs in VASP on one structure settled in states up to 0.17 eV per atom apart."], "values": {"formation energy": -0.125}, "volume_above_measured_percent": -3.4, "magnetic_order": "ferrimagnetic", "notes_on_the_results": {"notes": ["Its relaxed structure has space group P4/mmm."]}}, {"method": "OFR2", "program": "VASP 6.6.1", "notes": ["In our tests this functional took one or more elements, which it isn't run on, to energies that seem too low by over 0.1 eV per atom. A compound could do the same."], "values": {"formation energy": -0.055}, "volume_above_measured_percent": -2.5, "magnetic_order": "ferromagnetic"}, {"method": "revTPSS", "program": "VASP 6.6.1", "notes": ["In our tests this functional took one or more elements, which it isn't run on, to energies that seem too low by over 0.1 eV per atom. A compound could do the same."], "values": {"formation energy": -0.043}, "volume_above_measured_percent": -3.4, "magnetic_order": "ferromagnetic"}, {"method": "r²SCAN", "program": "our DFT code", "values": {"formation energy": -0.155, "cohesive energy": 5.07}, "volume_above_measured_percent": 1.3, "magnetic_order": "ferromagnetic", "vCPU_hours": 0.22, "longest_run": "Our DFT code, r²SCAN relaxation (8 atoms, 384 k-points, spin-polarised, 6 steps): 26 s on 4 vCPUs (Intel Xeon 6975P-C)"}, {"method": "r²SCAN", "program": "VASP 6.6.1", "values": {"formation energy": -0.153, "cohesive energy": 5.06}, "volume_above_measured_percent": 1.2, "magnetic_order": "ferromagnetic"}, {"method": "r²SCAN", "program": "ABINIT 10.8.3", "values": {"formation energy": -0.153}, "volume_above_measured_percent": 1.5, "magnetic_order": "ferromagnetic"}, {"method": "r²SCAN+D3", "program": "our DFT code", "values": {"formation energy": -0.143}, "volume_above_measured_percent": -0.1, "magnetic_order": "ferromagnetic", "vCPU_hours": 0.63, "longest_run": "Our DFT code, r²SCAN+D3 single point (8 atoms, 968 k-points, spin-polarised): 74 s on 4 vCPUs (Intel Xeon)"}, {"method": "r²SCAN+D4", "program": "our DFT code", "values": {"formation energy": -0.147}, "volume_above_measured_percent": 0.5, "magnetic_order": "ferromagnetic", "vCPU_hours": 0.65, "longest_run": "Our DFT code, r²SCAN+D4 single point (8 atoms, 432 k-points, spin-polarised, light settings): 56 s on 4 vCPUs (Intel Xeon)"}, {"method": "r²SCAN+rVV10", "program": "our DFT code", "values": {"formation energy": -0.146, "cohesive energy": 5.37}, "volume_above_measured_percent": 0.1, "magnetic_order": "ferromagnetic", "vCPU_hours": 0.68, "longest_run": "Our DFT code, r²SCAN+rVV10 single point with band energies (4 atoms, 4,394 k-points, bands at 146 k-points, spin-polarised): 63 s on 4 vCPUs (Intel Xeon)"}, {"method": "r²SCAN+rVV10, corrected for spin–orbit coupling", "program": "our DFT code", "structure_from": "r²SCAN+rVV10", "spin_orbit_shift_from": {"formation energy": "r²SCAN+rVV10+SOC in our DFT code", "cohesive energy": "r²SCAN+rVV10+SOC in our DFT code"}, "values": {"formation energy": -0.144, "cohesive energy": 5.19}, "vCPU_hours": 0.35, "longest_run": "Our DFT code, r²SCAN+rVV10+SOC single point with density of states (4 atoms, 2,916 k-points): 78 s on 16 vCPUs (Intel Xeon)"}, {"method": "r²SCAN, corrected for spin–orbit coupling", "program": "our DFT code", "structure_from": "r²SCAN", "spin_orbit_shift_from": {"formation energy": "r²SCAN+SOC in our DFT code", "cohesive energy": "r²SCAN+SOC in our DFT code"}, "values": {"formation energy": -0.152, "cohesive energy": 4.89}, "vCPU_hours": 0.19, "longest_run": "Our DFT code, r²SCAN+SOC single point with density of states (4 atoms, 2,916 k-points): 2.9 min on 4 vCPUs (Intel Xeon 6975P-C)"}], "hybrid functionals": [{"method": "B3LYP", "program": "our DFT code", "values": {"formation energy": -0.236}, "volume_above_measured_percent": 7.1, "magnetic_order": "ferromagnetic", "vCPU_hours": 19, "longest_run": "Our DFT code, B3LYP relaxation (8 atoms, 216 k-points, spin-polarised, 10 steps): 42 min on 16 vCPUs (Intel Xeon)", "notes_on_the_results": {"notes": ["Its formation energy is from ferromagnetic bcc Fe (space group Im-3m) and fcc Pt (space group Fm-3m, ferromagnetic in the lowest state that our search found in B3LYP, unlike the real metal)."]}}, {"method": "HSE06", "program": "our DFT code", "values": {"formation energy": -0.269}, "volume_above_measured_percent": 4.0, "magnetic_order": "ferromagnetic", "vCPU_hours": 8.5, "longest_run": "Our DFT code, HSE06 relaxation (8 atoms, 216 k-points, spin-polarised, 8 steps): 18 min on 16 vCPUs (Intel Xeon)", "notes_on_the_results": {"notes": ["Its formation energy is from ferromagnetic bcc Fe (space group Im-3m) and fcc Pt (space group Fm-3m, ferromagnetic in the lowest state that our search found in HSE06, unlike the real metal; the moments lower it by about 40 meV per atom)."]}}, {"method": "HSE06+D3", "program": "our DFT code", "values": {"formation energy": -0.232}, "volume_above_measured_percent": 0.3, "magnetic_order": "ferromagnetic", "vCPU_hours": 9.3, "longest_run": "Our DFT code, HSE06+D3 relaxation (8 atoms, 216 k-points, spin-polarised, 7 steps): 20 min on 16 vCPUs (Intel Xeon)", "notes_on_the_results": {"notes": ["Its formation energy is from ferromagnetic bcc Fe (space group Im-3m) and fcc Pt (space group Fm-3m, ferromagnetic in the lowest state that our search found in HSE06+D3, unlike the real metal; the moments lower it by about 40 meV per atom)."]}}, {"method": "HSEsol", "program": "our DFT code", "values": {"formation energy": -0.244}, "volume_above_measured_percent": 0.8, "magnetic_order": "ferromagnetic", "vCPU_hours": 7.9, "longest_run": "Our DFT code, HSEsol relaxation (8 atoms, 216 k-points, spin-polarised, 6 steps): 15 min on 16 vCPUs (Intel Xeon)", "notes_on_the_results": {"notes": ["Its formation energy is from ferromagnetic bcc Fe (space group Im-3m) and fcc Pt (space group Fm-3m, ferromagnetic in the lowest state that our search found in HSEsol, unlike the real metal)."]}}, {"method": "PBE0", "program": "our DFT code", "values": {}, "volume_above_measured_percent": 3.8, "magnetic_order": "ferromagnetic", "vCPU_hours": 18, "longest_run": "Our DFT code, PBE0 single point (8 atoms, 216 k-points, spin-polarised): 20 min on 16 vCPUs (Intel Xeon)"}, {"method": "r²SCAN0", "program": "our DFT code", "values": {}, "volume_above_measured_percent": 3.2, "magnetic_order": "ferromagnetic, undecided", "vCPU_hours": 15, "longest_run": "Our DFT code, r²SCAN0 relaxation (8 atoms, 216 k-points, spin-polarised, 5 steps): 14 min on 16 vCPUs (AMD EPYC)"}, {"method": "r²SCANh", "program": "our DFT code", "values": {"formation energy": -0.221}, "volume_above_measured_percent": 2.3, "magnetic_order": "ferromagnetic", "vCPU_hours": 7.1, "longest_run": "Our DFT code, r²SCANh relaxation (8 atoms, 216 k-points, spin-polarised, 5 steps): 12 min on 16 vCPUs (Intel Xeon)", "notes_on_the_results": {"notes": ["Its formation energy is from ferromagnetic bcc Fe (space group Im-3m) and fcc Pt (space group Fm-3m, ferromagnetic in the lowest state that our search found in r²SCANh, unlike the real metal)."]}}, {"method": "HSE06, corrected for spin–orbit coupling", "program": "our DFT code", "structure_from": "HSE06", "spin_orbit_shift_from": {"formation energy": "r²SCAN+SOC in our DFT code"}, "values": {"formation energy": -0.266}, "vCPU_hours": 0.37, "longest_run": "Our DFT code, r²SCAN+SOC single point with density of states (4 atoms, 2,916 k-points): 84 s on 16 vCPUs (Intel Xeon)", "notes_on_the_results": {"notes": ["Its formation energy is from ferromagnetic bcc Fe (space group Im-3m) and fcc Pt (space group Fm-3m, ferromagnetic in the lowest state that our search found in HSE06, unlike the real metal; the moments lower it by about 40 meV per atom)."]}}], "the RPA": [{"method": "RPA", "program": "VASP 6.6.1", "structure_from": "r²SCAN", "magnetic_order_of_its_ground_state": "ferromagnetic", "uncertainty_of_the_calculation": {"formation energy": 0.07, "cohesive energy": 0.46}, "notes": ["In our two tests on magnetic alloys the RPA was no surer than r²SCAN.", "The RPA's orbitals, r²SCAN's and not PBEsol's, were chosen here partly because they matched measured energies and volumes slightly better, in tests that may have included this crystal."], "values": {"formation energy": -0.24, "cohesive energy": 4.8}}]}, "without_a_value": [{"methods": ["SCAN in VASP"], "why": "Our set-up doesn't run it."}, {"methods": ["optB86b-vdW in VASP"], "why": "It ran, and gave no value of this that we count. Its report says: Elemental Fe couldn't be calculated in optB86b-vdW, so there is no formation energy."}, {"methods": ["PBE+U in our DFT code"], "why": "Our set-up doesn't run it: PBE+U's Hubbard U and elements' energies were fitted to oxides, and don't hold in an alloy."}, {"methods": ["r²SCAN-L in VASP"], "why": "It gave no result. The electrons did not reach self-consistency."}, {"methods": ["AFQMC on cohesion, on r²SCAN in our DFT code"], "why": "Our set-up doesn't run it: As it's set up here, AFQMC walks closed shells at one k-point, so it takes only an insulator without moments, and this crystal isn't one."}, {"methods": ["diffusion Monte Carlo on cohesion, on r²SCAN in our DFT code"], "why": "Our set-up doesn't run it: As it's set up here, diffusion Monte Carlo takes only an insulator without moments, and this crystal isn't one."}]}